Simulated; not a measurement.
{"step": "AlH2I* → AlHI* + H*", "face": "Al₃Ta(110)", "about": "Part of a network of reactions for the thermal atomic layer deposition of Al3Ta on itself. The slab was cut from the crystal at rev-vdW-DF2's lattice (a = 3.846, c = 8.550 Å), and is 8.1 Å thick, with its lowest 57% of atoms held and Al outermost. In rev-vdW-DF2 it had the lowest surface energy of 23 endings of 9 low-index faces that aren't polar, each in its smallest cell, at chemical potentials midway between those of the film's equilibria with its two neighbouring solids. In rev-vdW-DF2's tests of this slab with Cl, CO and an adatom, a finer k-mesh than the energies' moved an energy of adsorption by up to 0.01 eV (0.7%), a wider cell (where the site was the same) by 0.01 eV (0.6%), and more held layers by 0.04 eV (2.3%), where the percentages are of those energies' mean size.", "method": "Plane-wave PAW DFT in our DFT code. rev-vdW-DF2 made the structures and vibrations, from starts that learned potentials proposed, and r²SCAN+rVV10, optB88-vdW and RPBE are single points on those structures. optB88-vdW is close kin to rev-vdW-DF2, so their agreement shows little, and RPBE has no dispersion, so it binds large fragments too weakly. A star marks what is adsorbed. Each fragment is alone in its cell on a clean face, where a film that grows is crowded and rough. Energies are electronic, with no zero-point energy unless they say so. The slab is Al66Ta18, with its lowest 48 atoms held, in a cell of 1.40 nm² by 25 Å, with a dipole correction. Its k-mesh is 2×2 shifted for structures and 3×3 for energies, which are extrapolated from a Gaussian smearing of 0.2 eV. Each energy had a search for lower electronic states. rev-vdW-DF2's also tested for a magnet, and the other methods have spin only where it found one. Wavenumbers are with the slab held still, so by the reduced mass the stretch of a bond to one of its atoms is too low, by up to about half where that atom is much the lighter. Reactants and products are each at their lowest found, and apart, from runs that aren't among those timed here. Free molecules and solids were relaxed in rev-vdW-DF2 too, in cells and meshes of their own, and each method has one cutoff for them and the slab. Atoms count as bonded within 1.22 times the sum of their covalent radii plus 0.1 Å, and hollows of different stacking aren't told apart.", "search": "The learned potential PET-MAD began 18 scans and 40 guesses with the bonds half made, and refined the lowest, which it also tried at 24 other places. Another learned potential climbed from 32 copies of the lowest tops. DFT tried 4 of the lowest paths, and a lower one may exist. Moves between sites and conformers are taken to be faster than the step. One calculator jumped between all these structures, which is the likely cause of any warning on its trajectory's energy.", "known_errors": ["Against 15 barriers of small molecules on Ru, Rh, Ir and NiAl, derived from measurements (three are those of functionals that match molecular beams, one of them RPBE), the mean absolute error was 0.41 eV (46% of the mean size) in rev-vdW-DF2, 0.50 (55%) in r²SCAN+rVV10, 0.35 (39%) in optB88-vdW and 0.16 (18%) in RPBE. On average rev-vdW-DF2 put the 7 from the gas 0.56 eV (77%) too low, the 5 splittings on the surface 0.29 eV (31%) too low and the 3 recombinations 0.28 eV (22%) too high. In rev-vdW-DF2, 29 differences between them of over 0.2 eV (0.87 on average) were 58% off, and 86% had the right sign. So rev-vdW-DF2 missed our pass mark (0.2 eV and 25%, with differences under 50% off and 85% right in sign). RPBE met it. Trends between faces are barely tested. No measured case had a halogen, a precursor or a large ligand, or was on Mo or a silicide.", "In all 26 whole reactions that were checked against tabulated enthalpies (of metal halides, carbonyls and RuO₄), all four methods put the way from the gaseous precursor to the film too far uphill, by a mean 1.6 to 1.9 eV a molecule (47% to 57% of the mean size). Their spread doesn't show this error, and how it's shared among the steps is unknown.", "A random 162 steps were searched again on PET-MAD alone, about three times as hard and from another seed. In rev-vdW-DF2 its top was over 0.1 eV lower (about 14% of a typical barrier) in 24, and that much higher in 11. Only 10 of the lower ones were converged saddles that lead to the products, and those were at most 0.5 eV lower.", "As a test of the program alone, VASP made r²SCAN+rVV10 single points on the same structures for 1099 steps of smaller fragments without spin. Its barriers differed from our DFT code's by a mean 0.004 eV (0.6% of their mean size), and by at most 0.03."], "outcome": "The top is a saddle that was converged on DFT's forces, with a negative curvature along its mode. DFT relaxations from its two sides gave the structures before and after it. Those could stop at 0.05 eV/Å, so either may be a shelf and no true minimum.", "top_above_the_reactants_eV": {"rev-vdW-DF2": 0.53, "r²SCAN+rVV10": 0.62, "optB88-vdW": 0.56, "RPBE": 0.57, "range": "0.09 eV, 16% of their mean size (0.09 eV without RPBE)"}, "top_above_the_free_molecule_eV": {"rev-vdW-DF2": -1.75, "r²SCAN+rVV10": -1.91, "optB88-vdW": -1.66, "RPBE": -1.15, "range": "0.76 eV, 47% of their mean size (0.25 eV without RPBE)", "signs": "agree"}, "reaction_energy_eV": {"rev-vdW-DF2": 0.71, "r²SCAN+rVV10": 0.77, "optB88-vdW": 0.73, "RPBE": 0.68, "range": "0.09 eV, 12% of their mean size (0.06 eV without RPBE)", "signs": "agree"}, "rates": {"about": "By transition-state theory, at kT/h over the highest in free energy of the top and the two sides, with no tunnelling, diffusion or count of equivalent paths. Where two fragments meet, a constant is per site, and is to be multiplied by both coverages. The adsorbate's atoms vibrate harmonically on a rigid slab, with imaginary modes and those under 50 cm⁻¹ raised to that, which understates the entropy of what is loosely bound.", "°C": [200, 300, 400], "forward": {"rev-vdW-DF2_zero_point_change_to_the_top_eV": -0.09, "rev-vdW-DF2_prefactor_over_the_top_at_300_°C_per_s": "3.3e+13", "log10_rate_constant_per_s": {"rev-vdW-DF2": [6.2, 7.5, 8.5], "r²SCAN+rVV10": [5.6, 7.0, 8.1], "optB88-vdW": [6.0, 7.4, 8.4], "RPBE": [6.5, 7.8, 8.8], "range": [0.9, 0.8, 0.7], "range_without_RPBE": [0.6, 0.5, 0.4]}}, "backward": "In every method its free energy only falls, so it's at the theory's ceiling of kT/h, about 1e13 per s.", "from_the_gas": {"about": "Of an ideal gas that is trapped at every collision, and then either leaves or takes this step, on 15 sites a nm².", "collisions_per_site_and_s_at_10_Pa": [6500.0, 5900.0, 5400.0], "log10_chance_per_collision": {"rev-vdW-DF2": [0.0, 0.0, 0.0], "r²SCAN+rVV10": [0.0, 0.0, 0.0], "optB88-vdW": [0.0, 0.0, 0.0], "RPBE": [0.0, 0.0, 0.0], "range": [0.0, 0.0, 0.0], "range_without_RPBE": [0.0, 0.0, 0.0]}}}, "in_rev-vdW-DF2": {"apart": {"AlH2I*": "Al to 2 Al and 1 Ta; H to 1 Al (×2)", "AlHI*": "Al to 3 Al and 1 Ta; H to 1 Al", "H*": "H to 2 Al"}, "along_the_path": {"before": {"eV_against_the_top_on_the_structures_mesh": -0.43, "parting_Al1–H3_Å": 1.8, "bonded": "Al to 3 Al and 1 Ta; H to 1 Al; I to 1 Al"}, "top": {"eV_against_the_top_on_the_structures_mesh": 0.0, "parting_Al1–H3_Å": 2.47, "bonded": "Al to 4 Al and 1 Ta; H to 1 Al; I to 1 Al"}, "after": {"eV_against_the_top_on_the_structures_mesh": -0.03, "parting_Al1–H3_Å": 2.73, "bonded": "Al to 4 Al and 1 Ta; H to 2 Al; I to 1 Al"}}, "at_the_top": {"bonds_to_the_slab_Å": {"Al1–Ta(s)": [2.66], "Al1–Al(s)": [2.82, 2.9, 2.95, 3.03], "H3–Al(s)": [1.72], "I4–Al(s)": [2.86]}, "own_bonds_Å": {"Al1–H2": 1.6, "Al1–I4": 2.72}, "bader_charge_e": -0.99, "bader_charges_e": {"Al1": 1.24, "H2": -0.7, "H3": -0.81, "I4": -0.72}, "work_function_eV": {"clean": 4.01, "with_it": 4.34}, "d_band_centre_of_the_bonded_atoms_when_clean_eV": 0.47, "largest_move_of_a_slab_atom_Å": 0.15, "wavenumbers_cm-1": "346i 21 39 81 133 222 278 380 511 591 1345 1794", "structure_Å": "Al1 0.00 0.00 1.39; H2 -1.06 -0.49 2.50; H3 0.46 -2.42 1.42; I4 1.72 1.52 2.85; Ta(s) 0.18 0.06 -1.26; Al(s) -1.19 2.22 -0.05; Al(s) 1.58 -2.16 0.13; Al(s) 1.59 2.21 0.07; Al(s) -1.17 -2.16 0.01"}}, "notes": ["No barrier was sought between the gas and its adsorbed state.", "In rev-vdW-DF2, r²SCAN+rVV10, optB88-vdW, RPBE the top lies below the reactants or the products, so the barrier is only the rise to the higher of those."], "run_times": ["a search for a fragment's poses with the learned potential PET-MAD (88 atoms): 311 s on 16 vCPUs (Intel Xeon).", "a search for a step's saddles with the learned potential PET-MAD (88 atoms): 489 s on 16 vCPUs (AMD EPYC).", "rev-vdW-DF2 search for a saddle and its ends in our DFT code, with the learned potential PET-MAD choosing the steps, 2 runs (88 atoms): 351 to 791 s each on 16 vCPUs (Intel Xeon).", "rev-vdW-DF2 relaxation of a slab in our DFT code (84 atoms): 35 s on 16 vCPUs (AMD EPYC).", "rev-vdW-DF2 single point on a slab in our DFT code, with a search for lower electronic states, 3 runs (84 to 88 atoms): 18 to 240 s each on 16 vCPUs (AMD EPYC).", "r²SCAN+rVV10 single point on a slab in our DFT code, with a search for lower electronic states, 2 runs (84 to 88 atoms): 126 to 911 s each on 16 vCPUs (AMD EPYC, Intel Xeon).", "optB88-vdW single point on a slab in our DFT code, with a search for lower electronic states, 2 runs (84 to 88 atoms): 29 to 272 s each on 16 vCPUs (AMD EPYC, Intel Xeon).", "RPBE single point on a slab in our DFT code, with a search for lower electronic states, 2 runs (84 to 88 atoms): 28 to 46 s each on 16 vCPUs (AMD EPYC).", "searches for saddles and their ends with a learned potential, and not DFT (88 atoms): 14 s on one shared H100.", "rev-vdW-DF2 force constants of an adsorbate by finite differences in our DFT code (88 atoms): 428 s on 16 vCPUs (Intel Xeon)."]}